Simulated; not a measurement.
{"formula": "CdTe", "space_group": "F-43m", "property": "a dopant's or impurity's charge states, levels and formation energy", "of": {"defect": "Ga on Cd's site"}, "series": ["Guests on Cd's site in CdTe (F-43m)", "Ga on Cd's site in different crystals"], "results": {"r²SCAN+rVV10": {"method": {"name": "r²SCAN+rVV10 supercell at one k-point, searched from several starting structures in PBEsol, corrected for its size, and set against HSE06's band edges, with the energies of the states that are stable or nearly so from a larger supercell of 128 atoms at four k-points", "program": "VASP 6.6.1 for the supercells and the alignment of the band edges, and our DFT code for the host's permittivities, gap in HSE06 and competing phases, with our own scripts for the search, the relaxations and the size correction", "known_error": "As it's run here, 16 levels of single donors were 0.12 eV from measured ones on average, or 39% of their mean depth. It gave no value for 4 more, which may be the harder ones. The tests of the method as it's run here weren't blind: the calculation, and our rules for which values count, were refined after results on those cases had been seen, though nothing was fitted to them. With earlier builds and no larger supercell, a blind test missed our pass mark on 20 donors, whose depths were 0.15 eV from measured ones on average (75% of the mean depth). Formation energies were checked only for 8 interstitial 3d metals in Si, and were 0.43 eV (16%) from measured ones on average, and mostly too low.", "formation_energies": "They are VASP's, all shifted by under 0.01 eV, which is our DFT code's difference from it on single points at a charge of +1, each with its own elements. That is because VASP's PAW files here are lighter."}, "values": {"host_band_gap_in_HSE06_eV": 1.57, "stable_charges": [1, 0], "further_charges_may_be_stable": true, "transition_levels": [{"charges": "+1/0", "above_valence_band_eV": null, "below_conduction_band_eV": null}], "formation_energy_with_fermi_level_at_valence_band_top_eV": {"+1": -0.61, "0": null, "-1": 2.61}, "formation_energy_with_fermi_level_in_mid_gap_eV": 0.17, "growth_for_these_energies": {"favours_the_defect": "most", "chemical_potentials_from_elements_at_0_K_eV": {"Ga": 0.0, "Cd": -0.2}, "in_equilibrium_with": ["solid GaTe from the Materials Project"]}, "unpaired_electrons": {"+1": 0, "0": 1}}, "bader_charges": {"method": "Bader's partition of r²SCAN+rVV10's density in our DFT code, on VASP's structures and spins, in units of e. They are usually much smaller than formal charges.", "by_the_cell's_charge": {"+1": {"guest": 0.75, "atom_that_it_replaces": 0.61, "nearest_neighbours": [{"element": "Te", "count": 4, "mean_charge": -0.56, "in_the_perfect_crystal": -0.61}]}}}, "second_code": {"method": "Our DFT code repeated the stable states in r²SCAN+rVV10 as single points on VASP's structures and spins, with its own PAW files and its own energies of the elements. It then searched each for a lower electronic state, with the spin free and the atoms held. The structures, the band edges, any change in a larger supercell and any hydrogen-like estimate are taken from the first calculation, so those aren't checked. For a localised carrier only the closed shell at its structure was repeated, since its energy is taken from that.", "formation_energy_from_the_elements_in_mid_gap": {"VASP_eV": 0.38, "dft_eV": 0.37, "difference_as_percent": -0.8}, "search_by_charge": {"+1": "It found no state more than 0.05 eV lower."}}}, "HSE06": {"method": {"name": "HSE06 supercell at one k-point, with the atoms relaxed from where r²SCAN+rVV10 left them after a search in PBEsol, and corrected for its size, with r²SCAN+rVV10's changes of energy in a larger supercell of 128 atoms at four k-points", "program": "Our DFT code, after the semilocal runs in VASP 6.6.1, with our own scripts for the search, the relaxations and the size correction", "known_error": "As it's run here, 19 levels of single donors were 0.10 eV from measured ones on average, or 32% of their mean depth. It gave no value for 1 more, which may be the harder ones. The tests of the method as it's run here weren't blind: the calculation, and our rules for which values count, were refined after results on those cases had been seen, though nothing was fitted to them. With an earlier build of VASP, no larger supercell and the atoms held, a blind test missed our pass mark on 20 donors, whose depths were 0.13 eV from measured ones on average (59% of the mean depth)."}, "values": {"host_band_gap_eV": 1.57, "stable_charges": [1, 0], "further_charges_may_be_stable": true, "transition_levels": [{"charges": "+1/0", "rests_on": "a hydrogen-like model with r²SCAN's band mass", "above_valence_band_eV": 1.56, "below_conduction_band_eV": 0.01, "kind": "shallow donor"}]}}, "DD-RSH-CAM": {"method": {"name": "DD-RSH-CAM supercell at one k-point, with the atoms relaxed from where r²SCAN+rVV10 left them after a search in PBEsol, and corrected for its size, with r²SCAN+rVV10's changes of energy in a larger supercell of 128 atoms at four k-points", "program": "Our DFT code, after the semilocal runs in VASP 6.6.1, with our own scripts for the search, the relaxations and the size correction", "known_error": "As it's run here, 20 levels of single donors were 0.15 eV from measured ones on average, or 50% of their mean depth, and mostly too deep. The tests of the method as it's run here weren't blind: the calculation, and our rules for which values count, were refined after results on those cases had been seen, though nothing was fitted to them. With an earlier build of VASP, no larger supercell and the atoms held, a blind test missed our pass mark on 17 donors, whose depths were 0.19 eV from measured ones on average (79% of the mean depth)."}, "values": {"host_band_gap_eV": 1.96, "stable_charges": [1, -1], "further_charges_may_be_stable": true, "transition_levels": [{"charges": "+1/-1", "above_valence_band_eV": 1.95, "below_conduction_band_eV": 0.02}]}}}, "agreement": "The functionals r²SCAN+rVV10, HSE06 and DD-RSH-CAM agree that this defect can turn positive (a donor level), but not on whether it can also turn negative (an acceptor level): in r²SCAN+rVV10 and HSE06 it is stable at a charge of +1 and 0; in DD-RSH-CAM at +1 and −1. A level counts here however deep it is, and needn't dope the crystal. Further charges may be stable in each. No level has a value in two of them. Levels that aren't settled in r²SCAN+rVV10 are left out of this comparison, and may differ more. These results aren't independent: the hybrids start from r²SCAN+rVV10's structures and spins, or from each other's, and try no other charge, and r²SCAN+rVV10 takes HSE06's band edges.", "formation_energy_from_the_elements_in_mid_gap": {"about": "The guest comes from its element at 0 K, and any atom that it replaces returns to its own, so no compound limits their chemical potentials. The Fermi level is in the middle of HSE06's gap, and each method has its own lowest charge there. The elements have r²SCAN's structures and magnetic orders in each method, but for weak moments and moves worth under 0.05 eV, and any change that r²SCAN found in a larger supercell is added in each. Unless it's noted otherwise, the r²SCAN and rev-vdW-DF2 values are VASP's, shifted by our DFT code's difference from it on single points in r²SCAN. The HSE06 value comes from the same code and supercells as its levels, with no dispersion forces. The rev-vdW-DF2 value comes from single points in VASP on r²SCAN's structures and spins, at each charge within 0.5 eV of the lowest in r²SCAN. HSE06's and rev-vdW-DF2's formation energies haven't been checked against measurements.", "r²SCAN+rVV10": {"program": "VASP, shifted towards our DFT code", "charge": 1, "energy_eV": 0.38}, "HSE06": {"program": "our DFT code", "charge": 1, "energy_eV": 0.33, "by_charge_with_fermi_level_at_valence_band_top_eV": {"+1": -0.46}}, "rev-vdW-DF2": {"program": "VASP, shifted towards our DFT code", "charge": 1, "energy_eV": 0.22}, "agreement": {"on_the_sign": "they agree", "spread_eV": 0.16, "spread_as_percent_of_the_mean_size": 52}}, "explaining_quantities": {"about": "These are for the first supercell, and the charges that came out stable, except those whose energy is only an estimate. Each functional relaxes from the last one's structure, and stops once it's predicted to gain under 8 meV more (16 in r²SCAN, after its first step), so distances may be a few hundredths of an Å off its own minimum, or still the last one's. One k-point can split bonds that should be equal, by as much as 6% for a soft centre in a narrow gap, and so a splitting of that size doesn't show a real distortion. A guest's move off its site may be false too. Orbitals are Kohn–Sham ones at the supercell's one k-point, which misses the band edges, and count from that functional's own valence-band top with no correction for the cell's charge, so they aren't transition levels. The nearest atoms needn't all be bonded.", "host_band_edges_on_r²SCAN+rVV10's_structure_with_the_mean_potentials_aligned": {"r²SCAN+rVV10": {"valence_band_top_eV": 0.0, "conduction_band_bottom_eV": 1.17}, "HSE06": {"valence_band_top_eV": -0.25, "conduction_band_bottom_eV": 1.32}}, "host_static_permittivity_in_r²SCAN_principal_values": [10.4, 10.4, 10.4], "r²SCAN+rVV10": {"moments_and_shares": "within VASP's atomic spheres", "nearest_atoms_of_the_replaced_atom_Å": {"Te": [2.81, 2.82, 2.83, 2.83]}, "by_charge": {"+1": {"no_atom_moved_in_this_functional": true, "nearest_atoms_Å": {"Te": [2.69, 2.69, 2.69, 2.69]}, "guest_off_its_site_Å": 0.01, "largest_move_of_a_host_atom_Å": 0.14, "the_cell's_moment_μB": 0, "highest_filled_orbital": {"eV": -0.12, "percent_on_the_guest": 0}, "lowest_empty_orbital": {"eV": 1.56, "percent_on_the_guest": 31}}, "0": {"is_settled": false, "nearest_atoms_Å": {"Te": [2.8, 2.8, 2.8, 2.81]}, "guest_off_its_site_Å": 0.11, "largest_move_of_a_host_atom_Å": 0.11, "percent_of_the_trapped_carrier_on_the_guest": 34}}}, "HSE06": {"moments_and_shares": "Hirshfeld's and Voronoi's, in our DFT code", "nearest_atoms_of_the_replaced_atom_Å": {"Te": [2.81, 2.82, 2.83, 2.83]}, "by_charge": {"+1": {"nearest_atoms_Å": {"Te": [2.66, 2.66, 2.67, 2.67]}, "guest_off_its_site_Å": 0.01, "largest_move_of_a_host_atom_Å": 0.16, "the_cell's_moment_μB": 0, "highest_filled_orbital": {"eV": -0.15, "percent_on_the_guest": 0}, "lowest_empty_orbital": {"eV": 2.1, "percent_on_the_guest": 17}}}}, "DD-RSH-CAM": {"moments_and_shares": "Hirshfeld's and Voronoi's, in our DFT code", "nearest_atoms_of_the_replaced_atom_Å": {"Te": [2.81, 2.82, 2.83, 2.83]}, "by_charge": {"+1": {"nearest_atoms_Å": {"Te": [2.65, 2.66, 2.66, 2.66]}, "guest_off_its_site_Å": 0.01, "largest_move_of_a_host_atom_Å": 0.17, "the_cell's_moment_μB": 0, "highest_filled_orbital": {"eV": -0.16, "percent_on_the_guest": 0}, "lowest_empty_orbital": {"eV": 2.49, "percent_on_the_guest": 18}}, "-1": {"nearest_atoms_Å": {"Te": [2.9, 2.9, 2.91], "Cd": [3.26, 3.27, 3.28]}, "guest_off_its_site_Å": 2.05, "largest_move_of_a_host_atom_Å": 0.54, "the_cell's_moment_μB": 0, "highest_filled_orbital": {"eV": 0.6, "percent_on_the_guest": 28}, "lowest_empty_orbital": {"eV": 3.02, "percent_on_the_guest": 2}}}}}, "structure": {"host": {"relaxed_in": "r²SCAN+rVV10", "relaxed_by": "our DFT code", "cell": {"a": 6.517}, "sites": [["Cd", "4a", 0, 0, 0], ["Te", "4c", 0.25, 0.25, 0.25]], "starting_structure": "a measured one from the Crystallography Open Database"}, "defect_in_r²SCAN+rVV10": {"supercell_vectors_Å": [[9.775, 0.0, -9.775], [0.0, 9.775, -9.775], [9.775, 9.775, 0.0]], "the_16_nearest_atoms_from_the_guest_by_charge_Å": {"+1": [["Te", 1.55, 1.55, 1.55], ["Te", -1.55, 1.55, -1.56], ["Te", -1.55, -1.56, 1.55], ["Te", 1.56, -1.55, -1.55], ["Cd", -3.26, -3.25, -0.04], ["Cd", 3.26, -3.24, 0.04], ["Cd", -0.01, -3.25, -3.26], ["Cd", 0.04, -3.25, 3.27], ["Cd", -3.26, -0.03, -3.26], ["Cd", 3.26, -0.02, 3.26], ["Cd", -3.26, 0.05, 3.26], ["Cd", 0.04, 3.27, -3.26], ["Cd", 3.25, 3.28, -0.03], ["Cd", 3.27, 0.05, -3.26], ["Cd", -3.26, 3.27, 0.03], ["Cd", -0.05, 3.27, 3.26]], "0, not settled": [["Te", 1.58, 1.7, 1.57], ["Te", -1.56, 1.72, -1.57], ["Te", -1.65, -1.52, 1.69], ["Te", 1.69, -1.52, -1.64], ["Cd", -3.25, -3.15, 0.03], ["Cd", 0.05, -3.15, -3.25], ["Cd", -3.22, 0.13, -3.22], ["Cd", 3.29, -3.15, 0.01], ["Cd", 0.01, -3.15, 3.29], ["Cd", 3.24, 0.13, 3.24], ["Cd", -3.28, 0.13, 3.3], ["Cd", 3.31, 0.13, -3.27], ["Cd", 0.03, 3.36, -3.24], ["Cd", -3.24, 3.37, 0.02], ["Cd", 3.25, 3.36, 0.01], ["Cd", 0.0, 3.36, 3.25]]}}}, "notes": {"on all the methods": ["Charges from +1 to −1 were calculated, in a supercell of 54 atoms whose images lie 13.8 Å apart. There, at one mean-value k-point, away from Γ, VASP relaxed 34 defect structures with PBEsol, and then, with r²SCAN+rVV10, the best at each charge that the defect held. A relaxation stops, often at its first step in the second functional, once it is predicted to gain under 4 meV more in the first or 8 meV in the second (16 after its first step), and that gain is counted. One that runs out of steps may have up to 50 meV left. The size correction (after Kumagai and Oba) uses a static permittivity of 10.4. Of the structures in PBEsol, 20 began from random distortions, at charges of +1, 0 and −1. Where PBEsol left other forms near the best there, the lowest few were relaxed in r²SCAN+rVV10 too. Last, one in PBEsol began from the best structure of a nearby charge. That stage, with its finds carried to nearby charges, lowered the first supercell's own state by 0.35 eV at −1.", "Only the nearest neighbours are listed, so longer bonds may be left out.", "Every value leaves out spin–orbit coupling, which in r²SCAN+rVV10 narrows the host's gap by 0.26 eV (22%).", "The host was relaxed with its symmetry kept. On a coarser k-mesh that both codes took, VASP's gap with the supercell's PAW files differs from our DFT code's in HSE06 by −0.092 eV (−5.8%), and in DD-RSH-CAM by −0.060 eV (−3.1%). The conduction-band bottom is set by our DFT code's gap, so depths below it from VASP's cells would change by as much against VASP's own.", "DD-RSH-CAM's share of exact exchange comes from the electronic permittivity in r²SCAN, and wasn't made self-consistent. Fitted to the screening in the random-phase approximation on r²SCAN's bands, its inverse range is 1.14 Å⁻¹.", "The search can still miss a lower structure. In 91 settled defects of a random sample, twelve further random starting structures at each charge that they held lowered the least energy at some Fermi level by over 0.1 eV in 11, in r²SCAN's first supercell. The median of those falls was 0.4 eV (17% of the gap), and the largest 1.9 eV. Counting unstable charges too, 27 of 424 states fell by over 0.1 eV. This record's values include no such further random structures.", "At a charge of −1, the stage with random starts replaced the search's earlier state, for a gain of under 0.5 eV. That earlier state didn't go on to any larger supercell or hybrid, where it could be the lower. ", "To scale any error here, 0.1 eV is 6.3% of this crystal's gap in HSE06. The tests and other runs of ours that the methods' notes cite mostly used earlier builds of the programs."], "on r²SCAN+rVV10": ["Aligned by the mean electrostatic potential, HSE06's valence-band top lies 0.25 eV below r²SCAN+rVV10's, and its conduction-band bottom 0.15 eV above r²SCAN+rVV10's, whose gap is 1.17 eV with the supercell's settings. Unless it is said below, a deep level stays put while those edges move, so its depth changes by that edge's shift.", "With r²SCAN+rVV10, VASP also relaxed the states that are stable or nearly so in a larger supercell, of 128 atoms whose images lie 18.4 Å apart, and corrected them likewise. That changed their energies by −0.03 eV at +1, +0.02 eV at 0, +0.03 eV at 0 with the electron trapped and +0.07 eV at −1. In that cell they and the perfect crystal were last relaxed with four k-points in place of one, which by itself changed their energies by up to 0.02 eV, except that a state with a trapped or a widely spread carrier kept one, and takes that change from a state without it. The results include those changes, while the structures are the first cell's. Any other charge takes the change of the nearest one that was repeated without a trapped carrier. Counting from the valence-band top, the first cell alone gave (+1/0) at 1.46 eV. Not all of that is settled.", "It isn't known whether the defect can turn negative.", "At a charge of +1, it has 4 Te at 2.69 Å, where Cd had 4 Te at 2.82 Å. At a charge of 0 the defect has the localised electron. 34% of its orbital is on one Ga, with 45% in all on four Te nearby. The Ga's 4 bonds to Te, of 2.69 Å, lengthen by 0.11 Å.", "At a charge of −1 it or the atoms near it can rearrange, but the best such structure that was found misses being stable by 0.14 eV where it comes nearest: it has 3 Te at 2.91 Å and 3 Cd at 3.25 to 3.27 Å, where Cd had 4 Te at 2.82 Å (of which 1 Te is now 4.37 Å away), and lies 2.1 Å off the site.", "These further numbers aren't settled. The distortion that traps the electron costs 0.36 eV, so that its light would peak at 1.16 eV.", "At a charge of 0 the electron is loosely trapped. In our tests such ones came out up to 1.1 eV deeper than in HSE06, so that charge's energy and levels aren't settled.", "These numbers aren't settled, and are only for information. With the Fermi level at the valence-band top, the formation energy came out at 0.90 eV at a charge of 0. A localised carrier's energy is from an orbital of the distorted cell without it, and moves with its band edge from r²SCAN to HSE06. Counted from the valence-band top, the runs put the level (+1/0) at 1.52 eV.", "With the Fermi level less than 0.61 eV above the valence-band top its energy is below zero, so it would form until it had pushed the Fermi level back.", "The chemical potentials rest on energies at 0 K in r²SCAN+rVV10, by our DFT code, of the elements, the host and any competing phases, each relaxed within its symmetry and searched for lower magnetic states in small cells. Those phases were picked from lists of known and predicted crystals by earlier calculations and learned potentials' estimates, so one may have been missed. Unmeasured cells that seem to be only the host with a little of the guest weren't counted.", "The formation energy depends only on the difference between the two chemical potentials, and other pairs may give the same."], "on HSE06": ["Our DFT code then relaxed the perfect cell and four of the defect's structures in HSE06, on the same lattice but without dispersion forces. The perfect cell's atoms hardly moved. The valence-band top is the perfect cell's highest level, moved by HSE06's step from its k-point to the true top, and the gap of 1.6 eV is HSE06's by our DFT code.", "At each structure's end our DFT code searched for a lower electronic state, with the net spin free. The atoms were held in that search, so it can miss a state that is lower only once they have moved. For the states that count it found none more than 0.03 eV lower.", "With r²SCAN+rVV10, VASP also relaxed the states that are stable or nearly so in a larger supercell, of 128 atoms whose images lie 18.4 Å apart, and corrected them likewise. That changed their energies by −0.03 eV at +1, +0.03 eV at 0 and +0.07 eV at −1. In that cell they and the perfect crystal were last relaxed with four k-points in place of one, which by itself changed their energies by up to 0.02 eV, except that a state with a trapped or a widely spread carrier kept one, and takes that change from a state without it. HSE06 wasn't run in that cell, and its energies at those charges are given the same changes. Any other charge takes the change of the nearest one that was repeated without a trapped carrier. Where its own electron is spread and not trapped, that state takes the change of the one without it.", "As the Fermi level rises through the gap, the defect's charge goes from +1 to 0. (+1/0) is shallow: no deeper state of its electron was found, and a hydrogen-like model with a calculated band mass of 0.11 free-electron masses binds it by roughly 0.013 eV. No negative state was found to be stable in the gap (but no starting structure put a second electron into the first one's distortion).", "Counting from the valence-band top, the study from r²SCAN+rVV10's energies, in the same gap, has (+1/0) at 1.52 eV. That study's energy at a charge of 0 isn't plain r²SCAN's, whose self-interaction tends to spread a carrier. The trapped electron's energy is taken from its orbital, as calculated in the same structure without that carrier. Not all of that study's levels are settled.", "At a charge of +1, it has 4 Te at 2.66 Å, where Cd had 4 Te at 2.82 Å.", "At a charge of −1 it can rearrange, but the best such structure that was found misses being stable by 0.26 eV where it comes nearest: it has 3 Te at 2.91 Å and 3 Cd at 3.25 to 3.27 Å, where Cd had 4 Te at 2.82 Å (of which 1 Te is now 4.37 Å away), and lies 2.1 Å off the site.", "The defect's own relaxation in HSE06 gained 0.01 eV at +1, 0.00 eV at 0 and 0.00 eV at −1.", "A shallow level's depth isn't the hybrid's own, since the model takes the mass and permittivity that the study in r²SCAN used."], "on DD-RSH-CAM": ["Our DFT code then relaxed the perfect cell and four of the defect's structures in DD-RSH-CAM, on the same lattice but without dispersion forces. The perfect cell's atoms hardly moved. The valence-band top is the perfect cell's highest level, moved by DD-RSH-CAM's step from its k-point to the true top, and the gap of 2.0 eV is DD-RSH-CAM's by our DFT code. DD-RSH-CAM's share of exact exchange falls from 100% at short range to 13% at long range, which is the inverse of the crystal's electronic permittivity, and is half way between at 0.4 Å.", "At each structure's end our DFT code searched for a lower electronic state, with the net spin free. The atoms were held in that search, so it can miss a state that is lower only once they have moved. For the states that count it found none more than 0.03 eV lower.", "With r²SCAN+rVV10, VASP also relaxed the states that are stable or nearly so in a larger supercell, of 128 atoms whose images lie 18.4 Å apart, and corrected them likewise. That changed their energies by −0.03 eV at +1, +0.03 eV at 0 and +0.07 eV at −1. In that cell they and the perfect crystal were last relaxed with four k-points in place of one, which by itself changed their energies by up to 0.02 eV, except that a state with a trapped or a widely spread carrier kept one, and takes that change from a state without it. DD-RSH-CAM wasn't run in that cell, and its energies at those charges are given the same changes. Any other charge takes the change of the nearest one that was repeated without a trapped carrier. Where its own electron is spread and not trapped, that state takes the change of the one without it.", "As the Fermi level rises through the gap, the defect's charge goes from +1 to −1. (+1/−1) lies 1.95 eV above the valence-band top and 0.02 eV below the conduction-band bottom. It takes more than one electron at once, but there the charge 0 lies 0.00 eV higher by a hydrogen-like estimate, so near that a negative U isn't shown.", "Counting from the valence-band top, the study from r²SCAN+rVV10's energies, in HSE06's gap of 1.6 eV, has (+1/0) at 1.52 eV. That puts (+1/0) 0.06 eV below HSE06's conduction-band bottom. That study's energy at a charge of 0 isn't plain r²SCAN's, whose self-interaction tends to spread a carrier. The trapped electron's energy is taken from its orbital, as calculated in the same structure without that carrier. Not all of that study's levels are settled.", "At a charge of +1, it has 4 Te at 2.66 Å, where Cd had 4 Te at 2.82 Å. At a charge of −1, it has 3 Te at 2.91 Å and 3 Cd at 3.27 Å, where Cd had 4 Te at 2.82 Å (of which 1 Te is now 4.33 Å away), and lies 2.1 Å off the site.", "The defect's own relaxation in DD-RSH-CAM gained 0.01 eV at +1, 0.00 eV at 0 and 0.00 eV at −1.", "No starting structure put a second electron into the first one's distortion, so a state with two may lie lower than any here, which would deepen its level or add one.", "A charge of 0 came out stable in r²SCAN, and here its energy is only an estimate, so the level that skips it may be false.", "The level (+1/−1) lies so near the conduction-band bottom that the charge −1 may not be stable.", "At a charge of −1 it has moved so far that it is really an interstitial beside a vacancy."]}, "run_times": ["HSE06 single point, with a search for lower states, in our DFT code (54 atoms): 1,109 s on 8 vCPUs (Intel Xeon).", "HSE06 relaxation, with a search for lower states, in our DFT code, 5 runs (54 atoms): 184 to 973 s each on 8 vCPUs (AMD EPYC, Intel Xeon).", "HSE06 band edges of the host in our DFT code (2 atoms): 4 s on 16 vCPUs (AMD EPYC).", "DD-RSH-CAM single point, with a search for lower states, in our DFT code (54 atoms): 367 s on 8 vCPUs (AMD EPYC).", "DD-RSH-CAM relaxation, with a search for lower states, in our DFT code, 5 runs (54 atoms): 197 to 1,297 s each on 8 vCPUs (AMD EPYC, Intel Xeon).", "DD-RSH-CAM band edges of the host in our DFT code (2 atoms): 7 s on 16 vCPUs (AMD EPYC).", "HSE06 single point of a reference in our DFT code, 2 runs (2 to 4 atoms): 17 to 23 s each on 8 vCPUs (AMD EPYC).", "r²SCAN+rVV10 single point, with a search for lower states, in our DFT code, 3 runs (54 atoms): 52 to 98 s each on 8 vCPUs (AMD EPYC, Intel Xeon).", "r²SCAN+rVV10 single point of a reference in our DFT code, 2 runs (2 to 4 atoms): 3 to 4 s each on 8 vCPUs (AMD EPYC)."]}